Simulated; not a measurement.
{"formula": "MoRh2Pt2", "space_group": "C2/m", "property": "plasma frequency and Fermi velocity", "method": {"name": "r²SCAN", "program": "The DFT code and BoltzTraP2 26.3.1", "known_error": "In our tests on 28 metals, its plasma frequencies missed the measured ones by 13% in the median and were mostly too high, most of all in the magnets Fe and FeSn, at 1.7 and 2.6 times the measured."}, "notes": ["BoltzTraP2 interpolated the bands from 6298 irreducible k-points. The sums over the Fermi surface are at 300 K, without spin–orbit coupling. The plasma frequency is Drude's, unscreened. All electrons are taken to have one mean free path λ, which isn't calculated. Correlations that make electrons heavier are left out."], "structure": {"cell": {"a": 8.659, "b": 3.863, "c": 6.134, "beta": 134.6}, "sites": [["Mo", "2a", 0, 0, 0], ["Rh", "4i", 0.3927, 0, 0.1871], ["Pt", "4i", 0.2032, 0, 0.6026]], "relaxed_in": "r²SCAN", "starting_structure": "a calculated one from the Alexandria database"}, "values": {"plasma_frequency_eV": 4.9, "rms_fermi_velocity_1e5_m_per_s": 3.59, "resistivity_times_mean_free_path_1e-16_ohm_m2": 7.95, "lowest_plasma_frequency_eV": 4.45, "highest_plasma_frequency_eV": 5.21, "resistivity_times_mean_free_path_along_best_axis_1e-16_ohm_m2": 7.14, "resistivity_times_mean_free_path_along_worst_axis_1e-16_ohm_m2": 9.32}, "ground_state": {"method": "r²SCAN", "program": "dft", "energy_above_hull_meV_per_atom": 51, "magnetic_order": "none"}, "notes_on_the_results": {"notes": ["The plasma frequency is 5.21 eV along b, 5.02 at 13° from c and 4.45 at 13° from the normal to the bc plane, with a root mean square of 4.90. On their own k-mesh, these sums have 1.04 states per eV and atom at the Fermi level.", "The resistivity times λ is 7.14 × 10⁻¹⁶ Ω m² along b, 7.71 at 4° from c and 9.32 at 4° from the normal to the bc plane, with a harmonic mean of 7.95."]}, "run_times": {"this_property": ["r²SCAN single point with band energies, 4 runs (5 atoms, 640 k-points): from 16 s (bands at 296 k-points) to 25 s (bands at 320 k-points) on 4 vCPUs (AMD EPYC), summing to 78 s.", "r²SCAN single point with band energies, 7 runs (5 atoms, 640 k-points): from 10 s (bands at 779 k-points) to 17 s (bands at 1,575 k-points) on 16 vCPUs (AMD EPYC), summing to 86 s.", "BoltzTraP2, band interpolation and Boltzmann transport, 3 runs (5 atoms, 6 bands): from 6 s (296 irreducible k-points) to 23 s (2,295 irreducible k-points) on 4 vCPUs (Intel Xeon), summing to 37 s.", "BoltzTraP2, band interpolation and Boltzmann transport (5 atoms, 6 bands, 6,298 irreducible k-points): 2.1 min on 32 vCPUs (AMD EPYC).", "Together these used 99 vCPU-minutes."]}}